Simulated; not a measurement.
{"formula": "Pt4CuZn", "space_group": "P4/mmm", "property": "plasma frequency and Fermi velocity", "method": {"name": "r²SCAN", "program": "The DFT code and BoltzTraP2 26.3.1", "known_error": "In our tests on 28 metals, its plasma frequencies missed the measured ones by 13% in the median and were mostly too high, most of all in the magnets Fe and FeSn, at 1.7 and 2.6 times the measured."}, "notes": ["BoltzTraP2 interpolated the bands from 225 irreducible k-points. The sums over the Fermi surface are at 300 K, without spin–orbit coupling. The plasma frequency is Drude's, unscreened. All electrons are taken to have one mean free path λ, which isn't calculated. Correlations that make electrons heavier are left out."], "values": {"plasma_frequency_eV": 6.75, "rms_fermi_velocity_1e5_m_per_s": 6.49, "resistivity_times_mean_free_path_1e-16_ohm_m2": 7.69, "lowest_plasma_frequency_eV": 4.94, "highest_plasma_frequency_eV": 7.49, "resistivity_times_mean_free_path_along_best_axis_1e-16_ohm_m2": 6.3, "resistivity_times_mean_free_path_along_worst_axis_1e-16_ohm_m2": 13.8}, "structure": {"cell": {"a": 2.764, "c": 11.229}, "sites": [["Pt", "2g", 0, 0, 0.3395], ["Pt", "2h", 0.5, 0.5, 0.1574], ["Cu", "1a", 0, 0, 0], ["Zn", "1d", 0.5, 0.5, 0.5]], "relaxed_in": "r²SCAN", "starting_structure": "a calculated one from the Alexandria database"}, "ground_state": {"method": "r²SCAN", "program": "dft", "energy_above_hull_meV_per_atom": 36, "magnetic_order": "none"}, "notes_on_the_results": {"notes": ["The plasma frequency is 7.49 eV in the ab plane and 4.94 along c, with a root mean square of 6.75. On their own k-mesh, these sums have 0.59 states per eV and atom at the Fermi level.", "The resistivity times λ is 6.30 × 10⁻¹⁶ Ω m² in the ab plane and 13.8 along c, with a harmonic mean of 7.69."]}, "run_times": {"this_property": ["r²SCAN single point with band energies, 3 runs (6 atoms, 512 k-points): from 13 s (bands at 98 k-points) to 28 s (bands at 320 k-points) on 4 vCPUs (AMD EPYC), summing to 60 s.", "BoltzTraP2, band interpolation and Boltzmann transport, 2 runs (6 atoms, 9 bands): 14 s (98 irreducible k-points) and 15 s (225 irreducible k-points) on 4 vCPUs (AMD EPYC).", "Together these used 5.9 vCPU-minutes."]}}